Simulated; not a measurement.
{"formula": "CaGeSiO5", "space_group": "C2/c", "property": "relaxed structure and formation energy", "method": {"name": "r²SCAN", "program": "dft", "known_error": "On oxides and halides in our tests, it missed measured formation enthalpies by 0.07 eV per atom and volumes by 1% on average. Its competing phases and elements may have used one too. Put on one zero, their energies agreed within 0.13 meV per atom in nine of ten, but about one magnetic run in fifty ended in another state."}, "notes": ["A learned potential took the relaxation's first steps, and DFT finished it. No distortion of lower symmetry was looked for, except any that an order of spins or orbitals brings, so the crystal may be unstable against one.", "The hull is built from a list of measured and predicted phases of these elements, in the same method. Most of those were relaxed by a learned potential and then loosely by DFT, which in a few left the potential's cell as it was.", "A label such as O1 counts that element's sites, in the structure's order.", "Our list of phases has no other structure of this formula, so none was compared.", "The gap in r²SCAN is typically 20 to 30% too narrow, by our tests."], "structure": {"cell": {"a": 6.483, "b": 8.606, "c": 6.767, "beta": 113.52}, "sites": [["Ca", "4e", 0, 0.3326, 0.25], ["Ge", "4a", 0, 0, 0], ["Si", "4e", 0, 0.6843, 0.25], ["O", "4e", 0, 0.0714, 0.25], ["O", "8f", 0.1014, 0.2063, 0.6121], ["O", "8f", 0.1887, 0.433, 0.9148]], "relaxed_in": "r²SCAN", "before_relaxation": {"source": "a calculated one from the Open Quantum Materials Database", "space_group": "C2/c", "cell": {"a": 6.493, "b": 8.645, "c": 6.806, "beta": 113.5}, "sites": [["Ca", "4e", 0, 0.3324, 0.25], ["Ge", "4a", 0, 0, 0], ["Si", "4e", 0, 0.6833, 0.25], ["O", "4e", 0, 0.073, 0.25], ["O", "8f", 0.1026, 0.2079, 0.6118], ["O", "8f", 0.1874, 0.4348, 0.9165]]}}, "values": {"formation_energy_eV_per_atom": -2.742, "energy_above_hull_meV_per_atom": 0, "cohesive_energy_eV_per_atom": 5.85, "band_gap_eV": 4.56, "gap_is_direct": false, "least_direct_gap_eV": 4.68, "density_g_per_cm3": 4.24, "volume_Å3_per_atom": 10.82, "magnetic_order": "none", "dimensions_of_bonding": 3, "is_polar": false, "nearest_neighbours_Å": {"Si–O": 1.63, "Ge–O": 1.8, "Ca–O": 2.25}, "neighbours": {"Ca": "9 O (7 at 2.25 to 2.52 and 2 at 3.10 Å) and 1 Si at 3.03 Å [2 more O at 3.51 Å]", "Ge": "6 O (2 at 1.80, 2 at 1.94 and 2 at 1.95 Å) [GeO₆ octahedron, angles 86 to 94°]", "Si": "4 O (2 at 1.63 and 2 at 1.64 Å) [SiO₄ tetrahedron, angles 104 to 112°]", "O1": "2 Ge at 1.80 Å (140° apart) and 1 Ca at 2.25 Å", "O2": "1 Si at 1.64 Å, 1 Ge at 1.94 Å (Si–O–Ge 127°) and 2 Ca at 2.39 and 2.52 Å", "O3": "1 Si at 1.63 Å, 1 Ge at 1.95 Å (Si–O–Ge 142°) and 2 Ca at 2.39 and 3.10 Å"}, "shortest_distances_of_other_pairs_Å": {"Ge–Si": 3.2, "Ca–Ge": 3.32, "Ge–Ge": 3.38, "Si–Si": 3.81, "Ca–Ca": 3.9}, "lowest_mixture_of_other_formulas": [{"formula": "CaGe2O5", "space_group": "Pbam", "share_of_atoms": 0.5, "formation_energy_eV_per_atom": -2.285, "structure_is_from": "the Materials Project"}, {"formula": "CaSiO3", "space_group": "P-1", "share_of_atoms": 0.312, "formation_energy_eV_per_atom": -3.277, "structure_is_from": "the Materials Project"}, {"formula": "SiO2", "space_group": "P3_221", "share_of_atoms": 0.188, "formation_energy_eV_per_atom": -3.021, "structure_is_from": "the Materials Project"}], "energy_above_that_mixture_meV_per_atom": -9}, "notes_on_the_results": {"notes": ["Through its 9 O, Ca shares edges with 4 Ca, 4 Ge and 3 Si, and corners with 2 Ge and 2 Si. Through its 6 O, Ge shares edges with 4 Ca, and corners with 2 Ca, 2 Ge (Ge–O–Ge 140°) and 4 Si. Through its 4 O, Si shares edges with 3 Ca, and corners with 2 Ca and 4 Ge.", "The formation energy is relative to fcc Ca, diamond Ge, diamond Si and O₂ molecules.", "The CaGe₂O₅ in the mixture lies 2 meV per atom below a measured form, which is in space group P-1 (COD 8103645).", "The relaxed crystal is itself among the listed phases, one from OQMD.", "No moments survive from a start with parallel spins.", "The band gap is indirect, from a point near k = (0.41, 0.04, −0.18) to Γ. The least direct gap lies at Γ. Here k is in the reciprocal axes of the conventional cell."]}, "run_times": {"relaxation_and_ground_state": ["The learned potential PET-MAD, first guess at the structure, which DFT may not use (16 atoms): 12 s on 4 vCPUs (AMD EPYC).", "r²SCAN single point (16 atoms, 63 k-points, spin-polarised): 13 s on 4 vCPUs (AMD EPYC).", "r²SCAN single point (16 atoms, 245 k-points): 7 s on 16 vCPUs (AMD EPYC).", "r²SCAN relaxation (16 atoms, 63 k-points, 4 steps): 6 s on 16 vCPUs (AMD EPYC).", "r²SCAN single point with band energies (16 atoms, 63 k-points, bands at 115 k-points): 8 s on 16 vCPUs (AMD EPYC).", "r²SCAN single point with band energies (16 atoms, 63 k-points, bands at 15 k-points): 10 s on 4 vCPUs (AMD EPYC).", "Together these used 7.9 vCPU-minutes."]}}